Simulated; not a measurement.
{"fragment": "O2", "formula": "O2", "covered_by": "(MeCp)*, 3 in the cell, or 1.9 a nm²", "abbreviations": {"MeCp": "methylcyclopentadienyl, C6H7"}, "face": "Rh(111)", "about": "Part of a network of reactions for the thermal atomic layer deposition of Rh on itself. The slab was cut from the crystal at rev-vdW-DF2's lattice (a = 3.811 Å), and is 6.6 Å thick, with its lowest 50% of atoms held. In rev-vdW-DF2's tests of this slab with Cl, CO and an adatom, a finer k-mesh than the energies' moved an energy of adsorption by up to 0.01 eV (0.6%), a wider cell (where the site was the same) by 0.04 eV (2.1%), and more held layers by 0.06 eV (3.0%), where the percentages are of those energies' mean size. The clean slab has no moment in rev-vdW-DF2, but r²SCAN+rVV10 has a magnetic state that is 3 meV an atom lower, which isn't used.", "method": "Plane-wave PAW DFT in our DFT code. rev-vdW-DF2 made the structures and vibrations, from starts that learned potentials proposed, and r²SCAN+rVV10, optB88-vdW and RPBE are single points on those structures. optB88-vdW is close kin to rev-vdW-DF2, so their agreement shows little. RPBE has no dispersion, so it binds large fragments too weakly, to the slab and to each other. A star marks what is adsorbed. Energies are electronic, with no zero-point energy unless they say so. PET-MAD ran with D3 dispersion. The slab is Rh100, with its lowest 50 atoms held, in a cell of 1.57 nm² by 25 Å, with a dipole correction. Its k-mesh is 2×2 shifted for structures and 3×3 for energies, which are extrapolated from a Gaussian smearing of 0.2 eV. Each energy had a search for lower electronic states. rev-vdW-DF2's also tested for a magnet, and the other methods have spin only where it found one. In a bond or a structure the slab's atoms are marked (s) and the layer's (l), and z is from the slab's highest atom under the layer alone. Atoms count as bonded within 1.22 times the sum of their covalent radii plus 0.1 Å, and hollows of different stacking aren't told apart. Wavenumbers are with the slab held still, so by the reduced mass the stretch of a bond to one of its atoms is too low, by up to about half where that atom is much the lighter. The layer is held still too, so the stretch of a heavy atom's bond to one of its light atoms can be several times too low. The layer's copies are spectators, and whatever the equation names is added to them. Every structure has that same count, which stay whole on the slab but are arranged anew, and its energy is taken against the layer alone, as its own search arranged it, which needn't be the lowest way. What is added can squeeze the spectators into the rest of a small cell, which can cost more than on a wide face at this coverage. Only a metal atom that is added, bare or in a complex, may bond to spectators, and not if one of its ligands is their like. Any other bond to one counts as another species, and so as another step. Whether such a layer would form, or last at a process's temperature, isn't tested here.", "the_layer_alone_in_rev-vdW-DF2": {"copies_by_their_bonds": {"C to 1 Rh (×5)": 3}}, "known_errors": ["Against 9 binding energies of H, O and small molecules on Ru, Rh and Ir, derived from measurements, the mean absolute error was 0.33 eV (29% of the mean size) in rev-vdW-DF2, 0.49 (43%) in r²SCAN+rVV10, 0.33 (29%) in optB88-vdW and 0.29 (25%) in RPBE. In rev-vdW-DF2, all of them were too strong. RPBE's error is mostly that of NH₃ and two alkanes, which it binds too weakly or not at all. In rev-vdW-DF2, 7 differences between them of over 0.2 eV (0.61 on average) were 25% off, and 100% had the right sign. So rev-vdW-DF2 missed our pass mark (0.2 eV and 25%, with differences under 50% off and 85% right in sign). Trends between faces are barely tested. No measured case had a halogen, a precursor or a large ligand, or was on Mo or a compound.", "That check is of clean faces. Among spectators only two values were checked, water's binding among O on Ru and CO's barrier to burning among O on Rh (with 0.44 of a layer, against the measured 0.5), and the mean absolute error was 0.18 eV (20% of the mean size) in rev-vdW-DF2, 0.33 (37%) in r²SCAN+rVV10, 0.18 (21%) in optB88-vdW and 0.27 (30%) in RPBE. These are too few for a pass.", "A lower arrangement may exist. A fragment that is no step's reactant has seldom had such a start.", "Of 161 random states and tops on covered faces, a search twice as long from another seed found one lower by over 0.1 eV for 29 (18%), by 1.12 eV at most, and only a higher one for 25. It found one for 1 of the 2 that had none.", "In 14 random cases with no spin in the narrower cells, VASP's r²SCAN+rVV10 gave the saddles' heights over their two ends within 0.008 eV of this program's on average (1.0% of their mean size), and 0.04 eV at worst."], "search": "The learned potential PET-MAD relaxed 56 starts, and then 32 changes to the lowest. The starts brought the free molecule down onto the layer or into a hole in it, or took its poses from the clean face, so a lower form may lie behind a barrier. Another learned potential relaxed the lowest again. DFT relaxed 4 of the proposed structures.", "reaction": "O2(g) → O2*", "its_energy_eV": {"covered": {"rev-vdW-DF2": -1.9, "r²SCAN+rVV10": -1.91, "optB88-vdW": -1.96, "RPBE": -1.03, "range": "0.93 eV, 55% of their mean size (0.06 eV without RPBE)", "signs": "agree"}}, "in_rev-vdW-DF2": {"bonded": "O to 1 Rh; O to 2 Rh", "bonds_to_the_slab_Å": {"O1–Rh(s)": [1.98], "O2–Rh(s)": [2.1, 2.14]}, "own_bonds_Å": {"O1–O2": 1.45}, "bader_charge_e": -0.84, "bader_charges_e": {"O1": -0.41, "O2": -0.43}, "work_function_eV": {"the_layer_alone": 3.85, "with_it": 4.03}, "wavenumbers_cm-1": "162 214 281 369 464 637", "to_the_nearest_spectators_Å": ["O2–H(l) 2.60", "O1–H(l) 2.64", "O2–H(l) 2.84"], "structure_Å": "O1 0.00 0.00 1.71; O2 0.01 -1.43 1.48; Rh(s) 0.06 0.69 -0.14; Rh(s) -1.29 -1.66 -0.16; Rh(s) 1.36 -1.69 -0.15; H(l) 2.27 -1.12 2.72; H(l) -1.97 1.66 2.30; H(l) -1.15 -3.89 2.29"}, "notes": ["So that value says nothing of the layer's effect, and isn't given."], "run_times": ["a search for a fragment's layers with the learned potential PET-MAD (191 atoms): 3,828 s on 16 vCPUs (AMD EPYC).", "anneals by molecular dynamics, and relaxations with a learned potential, and not DFT (139 atoms): 109 s on one shared H100.", "relaxations with a learned potential, and not DFT, 2 runs (139 to 141 atoms): 1 to 2 s each on one shared H100.", "rev-vdW-DF2 relaxation of a slab in our DFT code, 9 runs (139 to 141 atoms): 155 to 577 s each on 16 vCPUs (AMD EPYC, Intel Xeon).", "a run of our DFT code that needed more memory (139 atoms): 1,418 s on 16 vCPUs (AMD EPYC).", "rev-vdW-DF2 single point on a slab in our DFT code, with a search for lower electronic states (139 atoms): 635 s on 32 vCPUs (AMD EPYC).", "a search for a fragment's poses with the learned potential PET-MAD (102 atoms): 197 s on 16 vCPUs (AMD EPYC).", "a search for a fragment's poses among spectators with the learned potential PET-MAD (141 atoms): 357 s on 16 vCPUs (Intel Xeon).", "rev-vdW-DF2 single point on a slab in our DFT code, with a search for lower electronic states, 3 runs (139 to 141 atoms): 92 to 1,276 s each on 16 vCPUs (AMD EPYC, Intel Xeon).", "r²SCAN+rVV10 single point on a slab in our DFT code, with a search for lower electronic states, 2 runs (139 to 141 atoms): 358 to 1,041 s each on 16 vCPUs (AMD EPYC, Intel Xeon).", "optB88-vdW single point on a slab in our DFT code, with a search for lower electronic states, 2 runs (139 to 141 atoms): 138 to 456 s each on 16 vCPUs (AMD EPYC, Intel Xeon).", "RPBE single point on a slab in our DFT code, with a search for lower electronic states, 2 runs (139 to 141 atoms): 96 to 117 s each on 16 vCPUs (AMD EPYC).", "rev-vdW-DF2 force constants of an adsorbate by finite differences in our DFT code (141 atoms): 484 s on 16 vCPUs (AMD EPYC)."]}